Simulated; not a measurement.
{"material": "amorphous Hf₀.₉Mg₀.₁O₁.₉ on 4H-SiC", "family": "amorphous insulators on GaN and silicon carbide", "design": {"channel": "4H-SiC", "host": "Hf", "guest": "Mg", "share": 0.1, "nitrogen": 0}, "what": "one cell of amorphous Hf₀.₉Mg₀.₁O₁.₉", "formula": "Hf32Mg4O68", "method": "Quenched from the melt with the learned potential PET-MAD, which also gave the vibrations, and relaxed with its cell in r²SCAN (our DFT code). The gap with vibrations is from one snapshot, so its difference from the gap at rest is noisy. A gap is at Γ. It passes over one filled level for every 20 anions, and up to as many empty ones that are spread over fewer than ten atoms. The optical permittivity is from r²SCAN in VASP.", "check_against_measurements": {"summary": "Barriers for holes were compared with 18 photoemission values from three groups, mostly of simple oxides on GaN. A change of insulator within one group's values was 0.63 eV off, against 1.03 eV for predicting no change, but among the metal oxides alone it was hardly better than predicting no change. Barriers for electrons failed the same check (1.6 eV off, no better than no change), and oxynitrides, the interface's own dipole and the other properties are unchecked.", "properties": {"barrier for holes": {"bar": "missed, with an error in a change of 0.63 eV, where 0.5 was allowed and predicting no change gives 1.03", "least_change_taken_as_resolved": "0.65 eV"}}, "failed": {"barrier for electrons": "an error in a change of 1.63 eV, against a bar of 0.50 and 1.60 for predicting no change"}}, "known_limit": "Against 12 measured cases on GaN and SiC, ten of this method's conduction edges were within about 0.8 eV, as often high as low. MgO's was about 3 eV too low, and that of an oxide of Al and Ti 1.5 eV too high. So a change in the barrier for electrons between insulators was no better than predicting none.", "caveats": ["By our own rule, a cell is partly crystallised if its cations' strongest Bragg peak is over half a perfect crystal's. Glassy ones have 0.15 to 0.4 of it, and some lie between.", "The hybrid's gaps of these glasses can miss those of real films by about 2 eV either way. Silica's is 9.9 eV against a measured 8.9 (Afanas'ev and Stesmans, 2000), and MgO's barriers on GaN are 2.3 eV for holes and 0.1 for electrons, against a measured 1.2 and 2.8 (Supardan and colleagues, 2019)."], "quench_ps": 13.8, "partly_crystallised": false, "density_g_cm3": 8.94, "optical_permittivity_zz": 4.185, "gap_ev": {"r2scan": 4.561, "hse06": 5.634, "dielectric_dependent_pbe0": 6.293, "dielectric_dependent_pbe0_with_vibrations": 5.755}, "cations": {"Hf": {"anions_around": 6.688, "median_bond_angstrom": 2.125}, "Mg": {"anions_around": 5.0, "median_bond_angstrom": 2.085}}, "largest_force_left_ev_angstrom": 0.034, "structure_from_learned_potential": {"lattice_angstrom": [[10.875, 0.0, 0.0], [0.0, 10.875, 0.0], [0.0, 0.0, 10.875]], "sites_fractional": [["O", 0.0775, 0.3454, 0.2433], ["O", 0.1569, 0.523, 0.6765], ["Hf", 0.6051, 0.6011, 0.9664], ["O", 0.5602, 0.4638, 0.376], ["Hf", 0.165, 0.1791, 0.8963], ["Mg", 0.2332, 0.6418, 0.5547], ["O", 0.242, 0.8132, 0.6475], ["O", 0.716, 0.4545, 0.8857], ["Mg", 0.2154, 0.4194, 0.358], ["O", 0.0599, 0.2969, 0.002], ["O", 0.2149, 0.025, 0.7826], ["O", 0.5902, 0.7911, 0.0014], ["Hf", 0.9099, 0.6822, 0.0238], ["O", 0.2639, 0.1516, 0.0553], ["O", 0.5024, 0.2353, 0.9704], ["Hf", 0.5675, 0.0481, 0.5964], ["Hf", 0.4096, 0.5854, 0.274], ["O", 0.6441, 0.4286, 0.6517], ["Hf", 0.6905, 0.844, 0.1627], ["O", 0.6838, 0.6181, 0.5387], ["Hf", 0.1143, 0.4744, 0.0888], ["O", 0.4978, 0.1652, 0.7288], ["Hf", 0.1807, 0.8868, 0.9105], ["Hf", 0.4177, 0.7828, 0.716], ["O", 0.4342, 0.9718, 0.9682], ["Hf", 0.9184, 0.6909, 0.4407], ["O", 0.4928, 0.9273, 0.1927], ["O", 0.9965, 0.214, 0.7945], ["O", 0.9391, 0.4502, 0.7589], ["O", 0.8117, 0.2116, 0.0217], ["O", 0.0832, 0.4069, 0.4773], ["Mg", 0.6133, 0.9516, 0.8949], ["O", 0.9897, 0.0061, 0.5798], ["Hf", 0.1767, 0.9881, 0.5868], ["O", 0.8519, 0.6535, 0.8519], ["O", 0.2227, 0.5676, 0.2288], ["Hf", 0.0658, 0.342, 0.6463], ["Hf", 0.3493, 0.2268, 0.608], ["O", 0.8572, 0.8535, 0.0703], ["O", 0.5332, 0.2075, 0.5013], ["O", 0.3638, 0.0381, 0.5499], ["Hf", 0.3826, 0.9522, 0.3602], ["Hf", 0.4445, 0.0985, 0.0956], ["O", 0.9189, 0.6477, 0.6214], ["Hf", 0.879, 0.3439, 0.914], ["O", 0.9319, 0.4877, 0.0311], ["O", 0.804, 0.0049, 0.8244], ["Hf", 0.7552, 0.5673, 0.711], ["O", 0.2044, 0.9252, 0.4057], ["O", 0.3397, 0.7713, 0.2778], ["O", 0.6072, 0.6568, 0.7833], ["O", 0.9827, 0.8491, 0.3384], ["Hf", 0.7122, 0.5287, 0.2641], ["Hf", 0.0261, 0.622, 0.772], ["O", 0.5756, 0.2068, 0.2013], ["O", 0.2304, 0.3067, 0.7706], ["O", 0.3349, 0.7748, 0.8866], ["O", 0.482, 0.7252, 0.5433], ["O", 0.0427, 0.6635, 0.1461], ["Hf", 0.1469, 0.7609, 0.2705], ["O", 0.8731, 0.164, 0.3644], ["O", 0.3768, 0.3946, 0.2308], ["O", 0.375, 0.1159, 0.2809], ["Hf", 0.8609, 0.1236, 0.6894], ["Hf", 0.2923, 0.4798, 0.8182], ["O", 0.5462, 0.9334, 0.4477], ["O", 0.939, 0.0852, 0.1631], ["O", 0.4328, 0.6219, 0.0763], ["O", 0.7452, 0.063, 0.5602], ["O", 0.4779, 0.4674, 0.8907], ["Hf", 0.8787, 0.9828, 0.4189], ["O", 0.7381, 0.9739, 0.2913], ["Hf", 0.9344, 0.3403, 0.384], ["Hf", 0.766, 0.1634, 0.203], ["O", 0.3236, 0.3027, 0.4461], ["Hf", 0.4784, 0.278, 0.3463], ["O", 0.0628, 0.0299, 0.9609], ["Hf", 0.4025, 0.808, 0.0698], ["O", 0.1055, 0.6728, 0.4288], ["O", 0.0419, 0.7784, 0.8811], ["O", 0.2757, 0.4095, 0.0018], ["Hf", 0.5815, 0.3219, 0.7923], ["O", 0.5492, 0.9134, 0.7266], ["O", 0.4229, 0.3879, 0.6732], ["Hf", 0.4485, 0.3839, 0.059], ["O", 0.8028, 0.8348, 0.5076], ["O", 0.8696, 0.5171, 0.3812], ["O", 0.7437, 0.6426, 0.0984], ["O", 0.1665, 0.1795, 0.59], ["O", 0.9112, 0.2771, 0.5685], ["O", 0.7509, 0.245, 0.781], ["O", 0.3743, 0.6038, 0.6999], ["Hf", 0.5033, 0.5317, 0.5651], ["O", 0.2186, 0.8564, 0.0918], ["O", 0.6886, 0.0134, 0.0621], ["Hf", 0.8774, 0.0249, 0.9947], ["O", 0.1405, 0.5577, 0.9104], ["O", 0.3466, 0.5484, 0.4471], ["O", 0.777, 0.7141, 0.3107], ["Mg", 0.0893, 0.1843, 0.1509], ["O", 0.6, 0.4688, 0.1204], ["O", 0.5676, 0.6942, 0.2808], ["Hf", 0.6402, 0.7713, 0.4447], ["O", 0.7851, 0.3492, 0.2518]]}, "structure_after_r2scan": {"lattice_angstrom": [[10.898, 0.066, 0.155], [0.066, 10.848, -0.017], [0.155, -0.017, 10.839]], "sites_fractional": [["O", 0.0767, 0.3479, 0.2396], ["O", 0.1538, 0.523, 0.6729], ["Hf", 0.6108, 0.5976, 0.9748], ["O", 0.5588, 0.4615, 0.3776], ["Hf", 0.1658, 0.1774, 0.8926], ["Mg", 0.2321, 0.6517, 0.5599], ["O", 0.153, 0.7953, 0.6858], ["O", 0.7162, 0.4537, 0.8877], ["Mg", 0.2137, 0.4256, 0.3566], ["O", 0.0603, 0.2976, 0.9979], ["O", 0.2225, 0.0235, 0.7776], ["O", 0.594, 0.791, 0.9953], ["Hf", 0.9135, 0.6775, 0.0185], ["O", 0.2649, 0.1604, 0.053], ["O", 0.5035, 0.2414, 0.974], ["Hf", 0.564, 0.0485, 0.5944], ["Hf", 0.4124, 0.5884, 0.2718], ["O", 0.6427, 0.4267, 0.6529], ["Hf", 0.689, 0.8438, 0.1646], ["O", 0.687, 0.6131, 0.5381], ["Hf", 0.1079, 0.4751, 0.0888], ["O", 0.4924, 0.1688, 0.728], ["Hf", 0.1807, 0.8778, 0.8936], ["Hf", 0.4763, 0.7621, 0.7437], ["O", 0.4447, 0.9786, 0.9694], ["Hf", 0.9231, 0.6864, 0.4342], ["O", 0.4927, 0.9292, 0.1923], ["O", 0.9955, 0.2108, 0.7922], ["O", 0.9323, 0.4466, 0.7546], ["O", 0.8184, 0.2059, 0.0218], ["O", 0.079, 0.4034, 0.4741], ["Mg", 0.6263, 0.9627, 0.8987], ["O", 0.9869, 0.0105, 0.575], ["Hf", 0.1696, 0.9864, 0.594], ["O", 0.854, 0.6556, 0.844], ["O", 0.225, 0.5702, 0.2248], ["Hf", 0.0608, 0.3446, 0.6452], ["Hf", 0.3448, 0.2282, 0.608], ["O", 0.8561, 0.8465, 0.076], ["O", 0.5296, 0.2079, 0.4991], ["O", 0.3617, 0.0375, 0.5523], ["Hf", 0.3839, 0.9518, 0.3638], ["Hf", 0.4436, 0.103, 0.0987], ["O", 0.9193, 0.6365, 0.6128], ["Hf", 0.8796, 0.3418, 0.9135], ["O", 0.9259, 0.4839, 0.0337], ["O", 0.8109, 0.0037, 0.8273], ["Hf", 0.7697, 0.5531, 0.707], ["O", 0.2122, 0.9084, 0.4241], ["O", 0.3408, 0.7739, 0.2697], ["O", 0.6134, 0.653, 0.7853], ["O", 0.9892, 0.8482, 0.3355], ["Hf", 0.7133, 0.5273, 0.2637], ["Hf", 0.033, 0.6534, 0.7585], ["O", 0.5764, 0.199, 0.2054], ["O", 0.2272, 0.3085, 0.7674], ["O", 0.3457, 0.7805, 0.8809], ["O", 0.4928, 0.7301, 0.559], ["O", 0.037, 0.6567, 0.15], ["Hf", 0.1497, 0.7552, 0.2641], ["O", 0.8756, 0.162, 0.3612], ["O", 0.3744, 0.3956, 0.2313], ["O", 0.3681, 0.1161, 0.285], ["Hf", 0.858, 0.124, 0.6888], ["Hf", 0.2844, 0.4859, 0.8105], ["O", 0.5463, 0.931, 0.4471], ["O", 0.9433, 0.0789, 0.161], ["O", 0.4354, 0.6267, 0.0744], ["O", 0.7429, 0.0628, 0.5607], ["O", 0.4769, 0.4726, 0.8877], ["Hf", 0.8804, 0.9813, 0.4162], ["O", 0.7397, 0.9703, 0.2934], ["Hf", 0.9322, 0.338, 0.3844], ["Hf", 0.767, 0.161, 0.201], ["O", 0.3225, 0.3116, 0.4497], ["Hf", 0.4775, 0.2804, 0.3459], ["O", 0.0718, 0.0276, 0.957], ["Hf", 0.4024, 0.8136, 0.0668], ["O", 0.1086, 0.666, 0.4245], ["O", 0.0259, 0.7888, 0.9001], ["O", 0.2691, 0.4232, 0.9961], ["Hf", 0.5775, 0.3217, 0.793], ["O", 0.5663, 0.9201, 0.7304], ["O", 0.4185, 0.3932, 0.6724], ["Hf", 0.4383, 0.392, 0.0546], ["O", 0.8087, 0.8314, 0.508], ["O", 0.8701, 0.5149, 0.3754], ["O", 0.7426, 0.64, 0.0994], ["O", 0.1636, 0.1771, 0.5892], ["O", 0.9067, 0.2779, 0.5683], ["O", 0.7456, 0.242, 0.7845], ["O", 0.3667, 0.6149, 0.698], ["Hf", 0.5039, 0.5301, 0.5627], ["O", 0.2177, 0.85, 0.0806], ["O", 0.6958, 0.0122, 0.0653], ["Hf", 0.8879, 0.0127, 0.9957], ["O", 0.1251, 0.5686, 0.9031], ["O", 0.3499, 0.5625, 0.447], ["O", 0.7798, 0.7134, 0.3094], ["Mg", 0.0891, 0.1855, 0.148], ["O", 0.5911, 0.4698, 0.1262], ["O", 0.569, 0.6941, 0.2883], ["Hf", 0.6477, 0.7708, 0.4483], ["O", 0.7813, 0.3463, 0.2529]]}, "run_times": ["r²SCAN and HSE06 on the channel's crystal in our DFT code (8 atoms): 8 s on 16 vCPUs (Intel Xeon).", "melt, quench and vibrations of the glass with PET-MAD, 6 runs (104 atoms): 1,799 to 2,653 s each on 4 vCPUs (AMD EPYC).", "r²SCAN relaxation of the glass in our DFT code, 6 runs (104 atoms): 200 to 712 s each on 16 vCPUs (AMD EPYC).", "levels of the glass in our DFT code, once with HSE06 and twice with dielectric-dependent PBE0, 6 runs (104 atoms): 451 to 629 s each on 16 vCPUs (AMD EPYC).", "melt and quench of the insulator on the channel with PET-MAD, 10 runs (273 atoms): 1,265 to 5,792 s each on 16 vCPUs (AMD EPYC).", "r²SCAN relaxation of the stack in our DFT code, 10 runs (369 atoms): 185 to 713 s each on 16 vCPUs (AMD EPYC, Intel Xeon)."]}